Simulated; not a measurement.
{"formula": "GaAlAs2", "space_group": "R3m", "property": "surface energy and band edges", "of": {"face": "(1 1 -2 0)", "termination": "GaAlAs2, with GaAlAs2 at 2.01 Å beneath it as cut"}, "method": {"name": "r²SCAN on a slab, with HSE06 for the band edges that are marked so", "program": "dft", "known_error": "In our tests on ten faces, ionisation energies were on average 0.4 eV off in HSE06 and 0.8 in r²SCAN, and up to 1.1 and 1.7 too low (MgO), and seven faces' affinities 0.3 and 0.4 eV off on average, and up to 0.9 and 1.2; the surface energy is untested."}, "notes": ["The cut breaks 4.4 Al–As (2.45 Å) and 4.4 Ga–As (2.46 Å) bonds per nm², for the two new faces together.", "The slab is bare and stoichiometric. A learned potential (PET-OMat) chose its cut and starting positions, from which r²SCAN relaxed it, with its middle held. A reconstruction may have been missed.", "The remaining notes are on the crystal's structure and ground state.", "The gap in r²SCAN is typically 20 to 30% too narrow, by our tests."], "values": {"surface_energy_J_per_m2": 0.78, "ionisation_energy_eV": 5.35, "electron_affinity_eV": 4.01, "ionisation_energy_hse06_eV": 5.53, "electron_affinity_hse06_eV": 3.81, "gap_at_face_eV": 1.34, "tensile_surface_stress_averaged_over_directions_N_per_m": 0.6, "outer_atoms_move_out_from_slab_middle_A": {"Ga": -0.46, "As": 0.22, "Al": -0.46}}, "structure": {"cell": {"a": 4.012, "c": 19.652}, "sites": [["Ga", "3a", 0, 0, 0], ["Al", "3a", 0, 0, 0.4995], ["As", "3a", 0, 0, 0.125], ["As", "3a", 0, 0, 0.6247]], "relaxed_in": "r²SCAN", "starting_structure": "a calculated one from the Materials Project", "slab": {"atoms": 40, "thickness_A": 20.1, "surface_cell": {"a": 6.95, "b": 6.95, "gamma": 109.5}}}, "ground_state": {"method": "r²SCAN", "program": "dft", "energy_above_hull_meV_per_atom": 3, "magnetic_order": "none"}, "run_times": {"this_property": ["The learned potential PET-OMat, first guess at the structure, which DFT may not use (4 atoms): 10 s on 4 vCPUs (AMD EPYC).", "The learned potential PET-OMat, screening and relaxations of candidate slabs, 5 runs (at most 128 atoms): from 26 s (1 face) to 2.5 min (12 faces) on 16 vCPUs (AMD EPYC), summing to 5.5 min.", "r²SCAN relaxation in a fixed cell, 4 runs (cell with vacuum): from 25 s (28 atoms, 8 k-points, 4 steps) to 37 s (40 atoms, 9 k-points, 5 steps) on 16 vCPUs (AMD EPYC), summing to 1.9 min.", "r²SCAN single point, 15 runs: from 7 s (4 atoms, 108 k-points) to 1.7 min (4 atoms, 2,450 k-points) on 4 vCPUs (AMD EPYC), summing to 6.7 min.", "r²SCAN single point, 12 runs: from 22 s (40 atoms, 9 k-points, cell with vacuum) to 2.7 min (56 atoms, 56 k-points, cell with vacuum) on 16 vCPUs (AMD EPYC), summing to 10 min.", "r²SCAN single point with band energies, 2 runs (40 atoms, cell with vacuum): 40 s (9 k-points, bands at 20 k-points) and 71 s (10 k-points, bands at 21 k-points) on 16 vCPUs (AMD EPYC).", "r²SCAN single point with band energies, 2 runs (4 atoms, bands at 1 k-point): 4 s (108 k-points) and 5 s (196 k-points) on 4 vCPUs (AMD EPYC).", "HSE06 single point with band energies (4 atoms, 196 k-points, bands at 1 k-point): 49 s on 16 vCPUs (Intel Xeon).", "HSE06 single point, 2 runs (28 atoms, cell with vacuum): 4.0 min (4 k-points) and 6.0 min (6 k-points) on 16 vCPUs (AMD EPYC).", "Together these used 8.5 vCPU-hours.", "These runs were for 7 cuts of its faces together."]}}